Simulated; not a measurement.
{"formula": "Ti5O9", "space_group": "P1", "property": "dielectric response", "method": {"name": "r²SCAN+U (U = 1.4 eV on Ti) finite displacements for the vibrations and the Born charges, by forces and Berry phases, and HSE06 perturbation theory for the electronic permittivity, at 0 K, in its magnetic order", "program": "dft", "known_error": "In our tests of this method on magnetic insulators in which HSE06 gave a value, most of them with a U, the electronic permittivity was typically 5% from the measured one (12 crystals, whose mean errors reached 10%), and the static one typically 7% (15, many measured at room temperature, whose mean errors reached 21%)."}, "notes": ["Perturbation theory here doesn't take r²SCAN with spin, so the electronic permittivity is HSE06's, on the same structure.", "The indices and the reflectance, at normal incidence, hold well below the gap and above the vibrations, and the polarisability is by Clausius and Mossotti's relation. A single permittivity is a mean over directions, and the single index and the reflectance follow from the mean electronic permittivity. The principal indices are listed lowest first, and the birefringence is their spread.", "Tensors have x along a and y in the plane of a and b, and a Born tensor is that of the atom at its site's listed position, with a row for each direction of the field. An element's sites are numbered in the structure's order.", "The listed frequencies are harmonic, at Γ and transverse, with each degenerate set given once. Stability away from Γ wasn't calculated.", "The static permittivity is for a cell that keeps its shape, so it leaves out any part from a piezoelectric strain.", "The remaining notes are on the crystal's structure and ground state.", "A real form can lie above another if it is made at high pressure or temperature. DFT can also misrank two forms, as r²SCAN puts rutile above anatase, and hcp Co above bcc.", "r²SCAN+U can choose the wrong magnetic order, or give one to a crystal that really has none.", "A U can give moments to a compound with one d electron that really has none, as it does the metal SrVO₃, and VO₂, whose ions really pair."], "caution": "Some of these results are doubtful; see the notes after them.", "values": {"static_permittivity": 37.8, "electronic_permittivity": 6.53, "ionic_permittivity": 31.2, "refractive_index": 2.56, "principal_refractive_indices": [2.382, 2.579, 2.697], "birefringence": 0.315, "reflectance_below_the_gap": 0.191, "electronic_polarisability_Å3_per_formula_unit": 23.2, "static_permittivity_tensor": [[34.7, -2.5, 2.7], [-2.5, 34.2, -7.5], [2.7, -7.5, 44.4]], "electronic_permittivity_tensor": [[6.74, -0.43, 0.14], [-0.43, 6.01, -0.49], [0.14, -0.49, 6.85]], "born_charges_e": [{"site": "Ti1", "mean": 5.17, "tensor": [[5.09, 0.02, -1.07], [0.21, 4.53, -0.31], [-0.3, 0.2, 5.88]]}, {"site": "Ti2", "mean": 3.4, "tensor": [[2.46, 0.35, 0.03], [0.56, 4.2, 0.33], [0.56, -0.02, 3.54]]}, {"site": "Ti3", "mean": 6.58, "tensor": [[6.83, -0.45, 1.12], [-0.96, 6.56, -0.53], [0.88, -0.84, 6.35]]}, {"site": "Ti4", "mean": 5.45, "tensor": [[4.9, -0.14, 0.26], [-0.69, 5.24, -0.13], [0.37, -0.72, 6.2]]}, {"site": "Ti5", "mean": 3.94, "tensor": [[5.08, -0.92, 1.31], [-1.39, 4.2, -0.34], [0.21, -0.21, 2.54]]}, {"site": "Ti6", "mean": 5.75, "tensor": [[5.28, -0.94, 0.74], [-0.65, 5.67, -0.76], [0.1, -0.36, 6.29]]}, {"site": "Ti7", "mean": 3.51, "tensor": [[2.02, 0.28, 0.02], [0.87, 4.23, 0.59], [0.19, 0.38, 4.28]]}, {"site": "Ti8", "mean": 5.41, "tensor": [[5.21, 0.45, -1.41], [-0.04, 4.92, -0.14], [-0.31, -0.04, 6.09]]}, {"site": "Ti9", "mean": 6.39, "tensor": [[6.55, -1.81, 0.7], [-0.5, 5.29, -1.23], [-0.47, 0.15, 7.34]]}, {"site": "Ti10", "mean": 4.03, "tensor": [[4.23, 1.66, 0.06], [0.72, 3.95, 1.08], [0, 0.58, 3.91]]}, {"site": "O1", "mean": -3.13, "tensor": [[-2.88, 1.05, 0.46], [0.83, -2.12, 1.07], [0.69, 0.09, -4.39]]}, {"site": "O2", "mean": -2.81, "tensor": [[-2.67, 0.46, 1.51], [0.93, -1.77, -0.07], [0.96, 0.44, -3.98]]}, {"site": "O3", "mean": -2.79, "tensor": [[-2.67, 0.07, -0.41], [-0.41, -3.81, -0.38], [-0.52, 0.77, -1.87]]}, {"site": "O4", "mean": -2.77, "tensor": [[-2.17, -1.27, 0.23], [-0.29, -3.24, 0.35], [-1.19, 0.91, -2.9]]}, {"site": "O5", "mean": -2.38, "tensor": [[-2.18, -0.5, 0.02], [-0.18, -3.08, 0.07], [-1.39, 0.16, -1.89]]}, {"site": "O6", "mean": -2.86, "tensor": [[-2.41, 0.06, -0.28], [-0.46, -3.93, -0.33], [-0.94, 0.92, -2.23]]}, {"site": "O7", "mean": -2.26, "tensor": [[-2.88, 0.99, 0.44], [1.42, -1.59, -0.43], [1.03, -0.41, -2.32]]}, {"site": "O8", "mean": -2.63, "tensor": [[-2.42, -0.62, 0.51], [-0.06, -3.08, 0.12], [-0.14, 0.65, -2.4]]}, {"site": "O9", "mean": -3.39, "tensor": [[-2.72, 1.33, -0.22], [0.77, -2.23, 1.22], [1.27, 0.42, -5.21]]}, {"site": "O10", "mean": -2.88, "tensor": [[-3.23, -0.35, -1.48], [-0.09, -3.35, 0.48], [-0.93, 0.08, -2.06]]}, {"site": "O11", "mean": -2.93, "tensor": [[-3.17, -0.46, -1.35], [-0.2, -3.36, 0.46], [-1.27, -0.2, -2.25]]}, {"site": "O12", "mean": -2.18, "tensor": [[-2.08, 0.23, -0.56], [-0.1, -1.48, -0.53], [-0.16, -0.72, -2.97]]}, {"site": "O13", "mean": -2.93, "tensor": [[-2.7, 0.88, 1.19], [0.99, -1.86, -0.36], [1.78, -0.73, -4.24]]}, {"site": "O14", "mean": -2.69, "tensor": [[-2.41, 0.78, 0.58], [0.74, -1.77, 0.16], [1.64, -0.67, -3.88]]}, {"site": "O15", "mean": -2.31, "tensor": [[-2.34, 0.25, -0.23], [-0.23, -1.36, -0.55], [0.43, -1.07, -3.22]]}, {"site": "O16", "mean": -2.96, "tensor": [[-3.14, -0.16, -1.34], [-0.64, -3.71, 0.25], [-0.67, 0.58, -2.05]]}, {"site": "O17", "mean": -3.0, "tensor": [[-3.29, -1.05, -1.33], [-1.06, -3.68, -0.13], [-1.32, -0.41, -2.04]]}, {"site": "O18", "mean": -2.71, "tensor": [[-2.26, -0.16, 0.49], [-0.12, -3.33, 0.03], [-0.49, 0.08, -2.53]]}], "infrared_active_frequencies_cm-1": [118, 132, 138, 146, 149, 162, 164, 170, 177, 188, 191, 192, 198, 200, 209, 218, 231, 234, 239, 255, 264, 270, 273, 280, 285, 290, 296, 298, 303, 316, 318, 327, 329, 333, 340, 350, 354, 356, 362, 363, 371, 374, 382, 386, 389, 394, 396, 404, 411, 417, 423, 424, 427, 437, 447, 453, 459, 468, 471, 477, 482, 492, 497, 507, 513, 523, 536, 540, 550, 551, 572, 583, 601, 611, 623, 656, 667, 698, 699, 730, 773], "permittivity_that_each_adds": [0.44, 0.78, 0.2, 0.21, 0.04, 1.21, 1.26, 0.48, 0.46, 0.81, 0.22, 0.89, 1.42, 1.88, 0.89, 0.07, 0.69, 0.03, 1.48, 1.28, 2.6, 1.49, 0.38, 0.25, 0.1, 2.69, 0.61, 0.28, 0.13, 0.05, 0.17, 1.74, 0.11, 0.1, 0.33, 0.35, 0.3, 0.01, 0.02, 0.05, 0.02, 0.28, 0.01, 0.02, 0.06, 0.09, 0.42, 0.34, 0.21, 0.25, 0.21, 0.0, 0.1, 0.2, 0.01, 0.03, 0.26, 0.34, 0.17, 0.06, 0.14, 0.02, 0.3, 0.07, 0.06, 0.05, 0.1, 0.06, 0.19, 0.06, 0.09, 0.17, 0.13, 0.01, 0.05, 0.02, 0.0, 0.01, 0.11, 0.01, 0.01], "other_optical_frequencies_cm-1": [], "highest_polar_longitudinal_frequency_cm-1": 815}, "structure": {"cell": {"a": 5.627, "b": 7.11, "c": 8.55, "alpha": 69.9, "beta": 74.65, "gamma": 71.39}, "sites": [["Ti", "1a", 0, 0, 0], ["Ti", "1a", 0.0164, 0.4991, 0.0012], ["Ti", "1a", 0.0895, 0.4674, 0.626], ["Ti", "1a", 0.0865, 0.9707, 0.6312], ["Ti", "1a", 0.3768, 0.1688, 0.2169], ["Ti", "1a", 0.3859, 0.6708, 0.2201], ["Ti", "1a", 0.4479, 0.1468, 0.8485], ["Ti", "1a", 0.4659, 0.6421, 0.8515], ["Ti", "1a", 0.731, 0.3192, 0.4185], ["Ti", "1a", 0.7306, 0.8216, 0.4279], ["O", "1a", 0.014, 0.31, 0.2325], ["O", "1a", 0.111, 0.6671, 0.4088], ["O", "1a", 0.1454, 0.6933, 0.0625], ["O", "1a", 0.1468, 0.6736, 0.7442], ["O", "1a", 0.3174, 0.9668, 0.1046], ["O", "1a", 0.3182, 0.9485, 0.79], ["O", "1a", 0.3537, 0.9715, 0.4517], ["O", "1a", 0.421, 0.3573, 0.9633], ["O", "1a", 0.4428, 0.3362, 0.6179], ["O", "1a", 0.482, 0.3661, 0.2887], ["O", "1a", 0.6436, 0.6262, 0.3433], ["O", "1a", 0.6473, 0.6306, 0.0061], ["O", "1a", 0.7201, 0.6275, 0.6697], ["O", "1a", 0.7516, 0.0158, 0.1843], ["O", "1a", 0.816, 0.0149, 0.8467], ["O", "1a", 0.8204, 0.0201, 0.509], ["O", "1a", 0.9863, 0.2836, 0.5643], ["O", "1a", 1.0444, 0.2927, 0.8801]], "relaxed_in": "r²SCAN+U (U = 1.4 eV on Ti)", "starting_structure": "a measured one from the Crystallography Open Database"}, "ground_state": {"method": "r²SCAN+U", "program": "dft", "energy_above_hull_meV_per_atom": 11, "magnetic_order": "ferromagnetic", "kind_of_order_is_decided_in_this_method": false}, "notes_on_the_results": {"notes": ["Of the 31.2 that the ions add to the mean permittivity, 2.69 comes from the vibration at 290 cm⁻¹ (kinetic energy 65% O and 35% Ti) and 2.60 from that at 264 cm⁻¹ (53% O and 47% Ti). The lowest vibration that adds 0.1 or more is at 118 cm⁻¹ (79% Ti and 21% O), and adds 0.44. The polar vibrations' mean frequency, weighted by what each adds and taken over inverse squares, is 228 cm⁻¹.", "The lowest optical vibration's kinetic energy is 79% Ti and 21% O, and the highest one's 91% O.", "Where the gap without exact exchange is narrow or closed, as it is here, HSE06's electronic permittivity can be far off.", "A comparison in PBEsol, with a U of 4 eV on Ti, on the crystal relaxed again, gave no result. One of its runs stopped before its end. That relaxation, and any run in PBEsol with phonons or Berry phases, count in this record's times, but not in its values.", "The remaining notes are on the crystal's structure and ground state.", "Started from a learned potential's guess instead, DFT relaxes the crystal into another form, with space group P1 and 10.71 Å³ per atom, which is 9 meV per atom lower.", "Another structure of this formula, in space group P-1, lies 9 meV per atom below the crystal.", "The magnetic order is undecided, since the lowest states are too close to rank with confidence.", "The magnetic order is in doubt, since the runs that ranked the orders may have filled the orbitals differently."]}, "run_times": {"this_property": ["r²SCAN+U finite-difference Γ-point phonons with their ground state (28 atoms, 140 k-points, spin-polarised): 4.4 h on 16 vCPUs (AMD EPYC).", "r²SCAN+U single point with Berry-phase polarisation, 169 runs (28 atoms, 210 k-points, spin-polarised): 4.9 to 12 min each on 16 vCPUs, summing to 20 h.", "HSE06 single point (28 atoms, 30 k-points, spin-polarised): 20 min on 16 vCPUs (AMD EPYC).", "HSE06 DFPT permittivity and Born charges with their ground state (28 atoms, 30 k-points, spin-polarised): 1.7 h on 32 vCPUs (AMD EPYC).", "PBEsol+U single point, 3 runs (28 atoms, spin-polarised): from 44 s (36 k-points) to 2.7 min (140 k-points) on 16 vCPUs, summing to 4.2 min.", "PBEsol+U search for the lowest filling of the orbitals (28 atoms, 12 k-points, spin-polarised, light settings): 3.8 min on 4 vCPUs (Intel Xeon).", "PBEsol+U relaxation (28 atoms, 36 k-points, spin-polarised, 10 steps): 5.5 min on 16 vCPUs (Intel Xeon).", "PBEsol+U single point with band energies, 3 runs (28 atoms, 140 k-points, spin-polarised): from 76 s (bands at 45 k-points) to 4.0 min (bands at 137 k-points) on 16 vCPUs, summing to 7.3 min.", "PBEsol+U DFPT Γ-point phonons, permittivity and Born charges with their ground state, unfinished (28 atoms, 90 k-points, spin-polarised): 3.4 h on 16 vCPUs (AMD EPYC).", "Together these used 506 vCPU-hours."]}}